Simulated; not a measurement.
{"formula": "RbCu2TaS4", "space_group": "Ama2", "property": "orbital make-up of the electronic states", "method": {"name": "r²SCAN, with Löwdin's projections of the states", "program": "our DFT code", "known_error": "In our tests on 61 crystals, our DFT code and VASP agreed within 0.05 eV on a centre and 1 point on a share nine times in ten, but another choice of orbitals often changes a share by 10 to 60% of itself, and typically moves a centre by 0.1 eV, or by 0.3 for an early metal's d and 0.7 for a metal's p."}, "notes": ["Our DFT code projects the states on free atoms' orbitals, made orthogonal by Löwdin's method, and our own script averages over energy, so counts and shares are approximate.", "A shell's centre is the mean energy of the middle 80% of its filled states, over all its element's atoms, and its marks are the means around their 10% and 90% points. Its count includes its share of the bonds, so a formally empty shell has one too.", "Energies are from the valence-band top, and states are counted down to −12 eV, or −17 for Rb 4p, Ta 5d and S 3p. A shell may have gaps between its marks, so its centre is a mean and needn't be a level. Weight in a distant band can pull a mark far out, and the centre too.", "The shares of the highest filled and the lowest empty state are means over any states that are degenerate with them. Those within 0.3 eV can differ, since a flatter band nearby can outweigh that state.", "The rest of the states lies in shells that aren't named, such as most elements' outer s, or in no orbital, as between the atoms. Most metals' empty p shells aren't projected on, so their neighbours' counts and shares take in part of that weight.", "These states are calculated without spin–orbit coupling, which would split Rb 4p and Ta 5d.", "The remaining notes are on the crystal's structure and ground state.", "r²SCAN puts Cu's and Ag's filled d levels too high, so such a compound's gap is typically 0.6 to 1.1 eV too narrow, and can close."], "values": {"filled_shells": {"Rb 4p": {"electrons_per_atom": 6.0, "centre_eV": -10.96, "lower_mark_eV": -11.0, "upper_mark_eV": -10.9}, "Cu 3d": {"electrons_per_atom": 9.7, "centre_eV": -2.05, "lower_mark_eV": -3.9, "upper_mark_eV": -0.7}, "Ta 5d": {"electrons_per_atom": 3.9, "centre_eV": null, "lower_mark_eV": null, "upper_mark_eV": -1.3}, "S 3p": {"electrons_per_atom": 4.7, "centre_eV": -3.15, "lower_mark_eV": -5.0, "upper_mark_eV": -0.7}}, "shares_within_0.3_eV_of_the_valence_band_top_percent": {"S 3p": 53, "Cu 3d": 43, "Ta 5d": 2, "the rest": 2}, "shares_within_0.3_eV_of_the_conduction_band_bottom_percent": {"Ta 5d": 50, "S 3p": 28, "Cu 3d": 6, "the rest": 15}, "shares_of_the_highest_filled_state_percent": {"S 3p": 53, "Cu 3d": 42, "Ta 5d": 4, "the rest": 1}, "shares_of_the_lowest_empty_state_percent": {"Ta 5d": 49, "S 3p": 27, "Cu 3d": 7, "the rest": 17}}, "structure": {"cell": {"a": 7.516, "b": 18.81, "c": 5.529}, "sites": [["Rb", "4b", 0.25, 0.1804, 0], ["Cu", "4a", 0, 0, 0.272], ["Cu", "4b", 0.25, 0.3974, 0.2543], ["Ta", "4b", 0.25, 0.3916, 0.754], ["S", "4b", 0.25, 0.2963, 0.4994], ["S", "4b", 0.25, 0.4939, 0.5195], ["S", "8c", 0.0033, 0.3963, 0.9984]], "relaxed_in": "r²SCAN", "starting_structure": "a calculated one from the Open Quantum Materials Database"}, "ground_state": {"method": "r²SCAN", "program": "our DFT code", "energy_above_hull_meV_per_atom": 0, "magnetic_order": "none"}, "notes_on_the_results": {"notes": ["Part of Ta 5d lies far down, among the s bands, which pull its lower mark down to −9.5 eV, and can pull its centre too, which comes out at −3.58 eV, so neither is given as a value.", "The highest energy at which Rb 4p holds most of the states is −10.88 eV, and the next band begins 5.05 eV above that."]}, "run_times": {"this_property": ["Our DFT code, r²SCAN single point with density of states (16 atoms, 100 k-points, 968-point k-mesh for the density of states): 1.9 min on 16 vCPUs (Intel Xeon)."]}}